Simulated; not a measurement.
{"formula": "Hf2Zr3Zn", "space_group": "P4/mmm", "property": "relaxed structure and formation energy", "method": {"name": "r²SCAN", "program": "dft", "known_error": "On alloys and other crystals with few anions or none in our tests, it missed measured formation enthalpies by 0.05 eV per atom and volumes by 1.5% on average. Its competing phases and elements may have used any of our builds. Put on one zero, their energies agreed within 0.13 meV per atom in nine of ten, but about one magnetic run in fifty ended in another state."}, "notes": ["A learned potential took the relaxation's first steps, and DFT finished it. No distortion of lower symmetry was looked for, except any that an order of spins or orbitals brings, so the crystal may be unstable against one.", "The values with spin–orbit coupling rest on a further run, with no atom moved. All the others leave it out.", "The hull is built from a list of measured and predicted phases of these elements, in the same method. Most of those were relaxed by a learned potential and then loosely by DFT, which in a few left the potential's cell as it was.", "In our tests the cohesive energies of 22 transition metals missed by 0.4 eV per atom on average, and a compound carries its elements' errors in proportion.", "The states at the Fermi level are averaged over about 0.1 eV.", "A label such as Zr1 counts that element's sites, in the structure's order.", "The formation energy is relative to hcp Hf, ω-Zr (lower in r²SCAN than its usual form) and hcp Zn.", "Our list of phases has no other structure of this formula, so none was compared."], "structure": {"cell": {"a": 3.216, "c": 12.49}, "sites": [["Hf", "2g", 0, 0, 0.1803], ["Zr", "1c", 0.5, 0.5, 0], ["Zr", "2h", 0.5, 0.5, 0.3536], ["Zn", "1b", 0, 0, 0.5]], "relaxed_in": "r²SCAN", "before_relaxation": {"source": "a calculated one from the Alexandria database", "space_group": "P4/mmm", "cell": {"a": 3.212, "c": 12.58}, "sites": [["Hf", "2g", 0, 0, 0.1783], ["Zr", "1c", 0.5, 0.5, 0], ["Zr", "2h", 0.5, 0.5, 0.3511], ["Zn", "1b", 0, 0, 0.5]]}}, "values": {"formation_energy_eV_per_atom": -0.066, "energy_above_hull_meV_per_atom": 57, "cohesive_energy_eV_per_atom": 5.28, "band_gap_eV": 0.0, "states_at_fermi_level_per_eV_per_atom": 1.23, "unenhanced_sommerfeld_coefficient_mJ_per_K2_per_mol_of_atoms": 2.91, "density_g_per_cm3": 8.95, "volume_Å3_per_atom": 21.53, "magnetic_order": "none", "formation_energy_with_spin_orbit_eV_per_atom": -0.07, "band_gap_with_spin_orbit_eV": 0.0, "states_at_fermi_level_with_spin_orbit_per_eV_per_atom": 1.24, "dimensions_of_bonding": 3, "is_polar": false, "nearest_neighbours_Å": {"Zr–Zn": 2.92, "Hf–Zr": 3.14}, "neighbours": {"Hf": "8 Zr (4 at 3.14 and 4 at 3.20 Å) and 4 Hf at 3.22 Å [cuboctahedron]", "Zr1": "8 Hf at 3.20 Å and 4 Zr at 3.22 Å [cuboctahedron]", "Zr2": "4 Zn at 2.92 Å, 4 Hf at 3.14 Å and 5 Zr (4 at 3.22 and 1 at 3.66 Å)", "Zn": "8 Zr at 2.92 Å and 4 Zn at 3.22 Å [cuboctahedron]"}, "shortest_distances_of_other_pairs_Å": {"Hf–Zn": 3.99}, "lowest_mixture_of_other_formulas": [{"formula": "HfZr2", "space_group": "P6/mmm", "share_of_atoms": 0.6, "formation_energy_eV_per_atom": -0.03, "structure_is_from": "OQMD"}, {"formula": "Hf2Zn", "space_group": "I4/mmm", "share_of_atoms": 0.2, "formation_energy_eV_per_atom": -0.202, "structure_is_from": "the Materials Project"}, {"formula": "ZrZn", "space_group": "Pm-3m", "share_of_atoms": 0.2, "formation_energy_eV_per_atom": -0.322, "structure_is_from": "the Materials Project"}], "energy_above_that_mixture_meV_per_atom": 57}, "notes_on_the_results": {"notes": ["No lower state came from starting with parallel or opposed spins."]}, "run_times": {"relaxation_and_ground_state": ["The learned potential PET-MAD, first guess at the structure, which DFT may not use (6 atoms): 11 s on 4 vCPUs (AMD EPYC).", "r²SCAN single point, 16 runs: from 7 s (6 atoms, 256 k-points, light settings) to 32 s (12 atoms, 128 k-points, spin-polarised, light settings) on 4 vCPUs (AMD EPYC), summing to 4.5 min.", "r²SCAN relaxation (6 atoms, 288 k-points, 5 steps): 19 s on 4 vCPUs (AMD EPYC).", "r²SCAN single point with band energies (6 atoms, 324 k-points, bands at 168 k-points): 15 s on 4 vCPUs (AMD EPYC).", "r²SCAN single point with density of states (6 atoms, 243 k-points, 1,944-point k-mesh for the density of states): 16 s on 4 vCPUs (AMD EPYC).", "r²SCAN+SOC single point with density of states (6 atoms, 243 k-points, 1,944-point k-mesh for the density of states): 21 s on 16 vCPUs (AMD EPYC).", "Together these used 28 vCPU-minutes."]}}